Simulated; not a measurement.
{"formula": "Sr3Al2Sn2", "space_group": "Immm", "property": "surface energy and work function", "of": {"face": "(1 0 1)", "termination": "half a plane of Sr, with Sn at 0.62 Å beneath it as cut"}, "method": {"name": "r²SCAN on a slab", "program": "dft", "known_error": "In our r²SCAN tests, work functions were 0.2 eV too low on average and up to 0.7 (37 faces of 16 crystals), and five elements' mean surface energies within 21% of measurement; compounds' are untested."}, "notes": ["The surface stress is rough: in our test on one face of a metal, it went from 0.8 to 1.9 N/m with the mesh and the thickness.", "The cut leaves half of one plane on each side, and a face that ends in a whole plane can have very different values.", "The cut breaks 11.8 Sr–Sn (3.46 to 3.76 Å), 7.8 Sr–Al (3.59 Å), 7.8 Sr–Sr (4.27 to 4.30 Å) and 3.9 Al–Sn (2.73 Å) bonds per nm², for the two new faces together.", "The slab is bare and stoichiometric. A learned potential (PET-OMat) chose its cut and starting positions, from which r²SCAN relaxed it. A reconstruction may have been missed, and no other thickness was tried.", "The values leave out spin–orbit coupling."], "values": {"surface_energy_J_per_m2": 0.95, "work_function_eV": 3.29, "tensile_surface_stress_averaged_over_directions_N_per_m": 0.9, "outer_atoms_move_out_from_slab_middle_A": {"Sr": -0.01}}, "structure": {"cell": {"a": 4.492, "b": 4.989, "c": 19.94}, "sites": [["Sr", "2a", 0, 0, 0], ["Sr", "4j", 0.5, 0, 0.1824], ["Al", "4i", 0, 0, 0.4367], ["Sn", "4j", 0.5, 0, 0.3592]], "relaxed_in": "r²SCAN", "starting_structure": "a measured one from the Crystallography Open Database", "slab": {"atoms": 56, "thickness_A": 17.5, "surface_cell": {"a": 9.98, "b": 10.52, "gamma": 103.7}}}, "ground_state": {"method": "r²SCAN", "program": "dft", "energy_above_hull_meV_per_atom": 0, "magnetic_order": "none"}, "notes_on_the_results": {"notes": ["Another cut of this face gives 0.87 J/m², as the mean of its two sides."]}, "run_times": {"this_property": ["The learned potential PET-OMat, first guess at the structure, which DFT may not use (7 atoms): 8 s on 4 vCPUs (AMD EPYC).", "The learned potential PET-OMat, screening and relaxations of candidate slabs, 3 runs (at most 112 atoms): from 37 s (1 face) to 2.7 min (13 faces) on 16 vCPUs (AMD EPYC), summing to 4.3 min.", "r²SCAN relaxation in a fixed cell, 5 runs (cell with vacuum): from 16 s (14 atoms, 72 k-points, 4 steps) to 3.4 min (56 atoms, 16 k-points, 10 steps) on 16 vCPUs (AMD EPYC), summing to 8.5 min.", "r²SCAN single point, 10 runs: from 14 s (14 atoms, 143 k-points, cell with vacuum) to 2.1 min (56 atoms, 36 k-points, cell with vacuum) on 16 vCPUs (AMD EPYC), summing to 9.5 min.", "Together these used 6.0 vCPU-hours.", "These runs were for 5 cuts of its faces together."]}}